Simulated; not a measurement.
{"formula": "C10H16N10OS2", "space_group": "P-1", "property": "relaxed structure and formation energy", "method": {"name": "r²SCAN+rVV10", "program": "dft", "known_error": "On molecular and organic crystals with hydrogen in our tests, none with a Hubbard U, it put 14 formation energies 0.1 eV per atom below their measured enthalpies, and made volumes 5% too small, on average. Its competing phases and elements may have used any of our builds. Put on one zero, their energies agreed within 0.13 meV per atom in nine of ten, but about one magnetic run in fifty ended in another state."}, "notes": ["The hull is built from a list of measured and predicted phases of these elements, in the same method. Most of those were relaxed by a learned potential and then loosely by DFT, which in a few left the potential's cell as it was.", "The formation energy leaves out zero-point energy, which matters with so much hydrogen, and in our tests those of compounds rich in N–H bonds lay 0.06 to 0.19 eV per atom below their measured enthalpies.", "The cohesive energy is relative to free atoms, and not to free molecules.", "An organic compound can lie far above the hull and still keep, since its bonds change only over high barriers.", "The groups are judged by their atoms' distances, and leave out bonds to metals.", "A label such as C1 counts that element's sites, in the structure's order.", "The formation energy is relative to graphite, H₂ molecules, O₂ molecules, N₂ molecules and orthorhombic S₈.", "In a crystal of molecules, the gap in r²SCAN+rVV10 was typically 35 to 45% narrower than by G₀W₀ in our tests."], "values": {"formation_energy_eV_per_atom": -0.114, "energy_above_hull_meV_per_atom": 176, "cohesive_energy_eV_per_atom": 4.51, "band_gap_eV": 2.41, "gap_is_direct": false, "least_direct_gap_eV": 2.46, "density_g_per_cm3": 1.52, "volume_Å3_per_atom": 10.01, "magnetic_order": "none", "covalent_groups_of_non_metals_per_formula_unit": {"C5H7N5S": 2, "H2O": 1}, "dimensions_of_bonding": 0, "is_polar": false, "nearest_neighbours_Å": {"H–O": 0.97, "H–N": 1.02, "C–H": 1.08, "C–N": 1.29, "C–S": 1.7}, "neighbours": {"C1 and C7": "2 N at 1.33 to 1.36 Å and 1 C at 1.43 Å", "C2, C3, C4, C5, C8 and C9": "1 H at 1.08 to 1.09 Å, 1 N at 1.29 to 1.36 Å and 1 C at 1.38 to 1.43 Å (N–C–C 105 to 119°)", "C6 and C10": "2 N at 1.32 to 1.36 Å (117° apart) and 1 S at 1.70 to 1.71 Å", "H1": "1 N at 1.02 Å, facing 1 N at 1.95 Å (N–H···N 154°)", "H2, H4, H5, H6, H10 and H13": "1 C at 1.08 to 1.09 Å", "H3, H7, H9, H11 and H15": "1 N at 1.02 to 1.03 Å, facing 1 S at 2.28 to 2.47 Å (N–H···S 150 to 177°)", "H8": "1 O at 0.99 Å, facing 1 N at 1.77 Å (O–H···N 173°)", "H12": "1 O at 0.97 Å, facing 1 S at 2.66 Å (O–H···S 125°)", "H14": "1 N at 1.02 Å, facing 1 O at 1.91 Å (N–H···O 145°)", "H16": "1 N at 1.02 Å, facing 1 S at 2.54 Å (N–H···S 147°), with 1 N to the side at 2.23 Å (N–H···N 101°)", "O": "2 H at 0.97 and 0.99 Å (103° apart)", "N1 and N10": "2 H at 1.02 Å (116 to 117° apart) and 1 C at 1.32 Å", "N2 and N4": "2 C at 1.33 to 1.36 Å (106° apart)", "N3 and N8": "1 C at 1.29 Å and 1 N at 1.35 Å (C–N–N 117 to 118°)", "N5 and N7": "1 H at 1.02 to 1.03 Å and 2 C at 1.36 Å (C–N–C 108°)", "N6 and N9": "1 H at 1.03 Å, 1 N at 1.35 Å and 1 C at 1.36 Å (N–N–C 119°)", "S1 and S2": "1 C at 1.70 to 1.71 Å"}, "lowest_mixture_of_other_formulas": [{"formula": "C3H6N6", "space_group": "P2_1/c", "share_of_atoms": 0.491, "formation_energy_eV_per_atom": -0.23}, {"formula": "C", "share_of_atoms": 0.145}, {"formula": "NH4CH2O2N", "space_group": "Ibam", "share_of_atoms": 0.141, "formation_energy_eV_per_atom": -0.731, "structure_is_from": "the Materials Project"}, {"formula": "(NH4)2S5", "space_group": "P2_1/c", "share_of_atoms": 0.128, "formation_energy_eV_per_atom": -0.3, "structure_is_from": "the Materials Project"}, {"formula": "(NH4)2S", "space_group": "Fm-3m", "share_of_atoms": 0.094, "formation_energy_eV_per_atom": -0.377, "structure_is_from": "OQMD"}], "energy_above_that_mixture_meV_per_atom": 176}, "structure": {"cell": {"a": 7.68, "b": 7.804, "c": 15.086, "alpha": 82.31, "beta": 90.31, "gamma": 60.96}, "sites": [["C", "2i", 0.0304, 0.2338, 0.0044], ["C", "2i", 0.08, 0.3868, 0.3373], ["C", "2i", 0.1082, 0.7136, 0.9277], ["C", "2i", 0.1774, 0.243, 0.8846], ["C", "2i", 0.1364, 0.2078, 0.3906], ["C", "2i", 0.1791, 0.9225, 0.7209], ["C", "2i", 0.2172, 0.3919, 0.4605], ["C", "2i", 0.295, 0.0581, 0.9341], ["C", "2i", 0.2963, 0.4503, 0.5296], ["C", "2i", 0.4588, 0.7438, 0.2553], ["H", "2i", 0.0068, 0.7824, 0.3334], ["H", "2i", 0.0101, 0.4359, 0.2698], ["H", "2i", 0.0657, 0.8674, 0.232], ["H", "2i", 0.123, 0.0808, 0.3799], ["H", "2i", 0.2031, 0.3011, 0.8201], ["H", "2i", 0.2408, 0.5668, 0.9398], ["H", "2i", 0.2471, 0.9392, 0.0613], ["H", "2i", 0.1927, 0.4132, 0.1128], ["H", "2i", 0.273, 0.1079, 0.5247], ["H", "2i", 0.2721, 0.6018, 0.5198], ["H", "2i", 0.3332, 0.6515, 0.8031], ["H", "2i", 0.3603, 0.3327, 0.1882], ["H", "2i", 0.4327, 0.9315, 0.9217], ["H", "2i", 0.3643, 0.0333, 0.1971], ["H", "2i", 0.4329, 0.5255, 0.6614], ["H", "2i", 0.4855, 0.9603, 0.3039], ["O", "2i", 0.3128, 0.2892, 0.141], ["N", "2i", 0.0197, 0.1003, 0.7149], ["N", "2i", -0.0138, 0.6489, 0.0716], ["N", "2i", 0.0702, 0.8404, 0.8563], ["N", "2i", 0.1287, 0.5013, 0.3814], ["N", "2i", 0.1993, 0.0553, 0.0094], ["N", "2i", 0.2046, 0.7875, 0.7935], ["N", "2i", 0.2235, 0.2133, 0.4683], ["N", "2i", 0.3878, 0.3234, 0.6008], ["N", "2i", 0.4525, 0.3837, 0.6673], ["N", "2i", 0.4338, 0.9247, 0.251], ["S", "2i", 0.3511, 0.8512, 0.6432], ["S", "2i", 0.3875, 0.6621, 0.1706]], "relaxed_in": "r²SCAN+rVV10", "before_relaxation": {"source": "a measured one from the Crystallography Open Database", "space_group": "P-1", "cell": {"a": 7.768, "b": 7.84, "c": 15.873, "alpha": 81.83, "beta": 89.14, "gamma": 61.15}, "sites": [["C", "2i", 0.0186, 0.2369, 0.0122], ["C", "2i", 0.1036, 0.3935, 0.3461], ["C", "2i", 0.1102, 0.713, 0.9187], ["C", "2i", 0.1463, 0.2433, 0.8923], ["C", "2i", 0.1511, 0.2175, 0.3951], ["C", "2i", 0.1641, 0.9193, 0.7162], ["C", "2i", 0.2262, 0.3938, 0.4654], ["C", "2i", 0.2719, 0.0665, 0.9412], ["C", "2i", 0.2987, 0.4476, 0.5343], ["C", "2i", 0.4771, 0.7491, 0.2594], ["H", "2i", 0.017, 0.804, 0.332], ["H", "2i", 0.056, 0.442, 0.286], ["H", "2i", 0.058, 0.886, 0.2482], ["H", "2i", 0.137, 0.101, 0.3882], ["H", "2i", 0.162, 0.289, 0.832], ["H", "2i", 0.227, 0.593, 0.9267], ["H", "2i", 0.227, 0.988, 0.0565], ["H", "2i", 0.24, 0.397, 0.113], ["H", "2i", 0.261, 0.131, 0.5156], ["H", "2i", 0.278, 0.583, 0.5273], ["H", "2i", 0.301, 0.672, 0.7945], ["H", "2i", 0.364, 0.34, 0.182], ["H", "2i", 0.391, 0.961, 0.9291], ["H", "2i", 0.416, 0.005, 0.2112], ["H", "2i", 0.43, 0.488, 0.6622], ["H", "2i", 0.493, 0.961, 0.299], ["O", "2i", 0.3369, 0.293, 0.1416], ["N", "2i", 0.0086, 0.0958, 0.7112], ["N", "2i", 0.0114, 0.6517, 0.0633], ["N", "2i", 0.0649, 0.8373, 0.8495], ["N", "2i", 0.149, 0.5054, 0.3903], ["N", "2i", 0.1894, 0.0644, 0.0169], ["N", "2i", 0.1929, 0.7848, 0.7861], ["N", "2i", 0.2303, 0.2178, 0.471], ["N", "2i", 0.3819, 0.3199, 0.6015], ["N", "2i", 0.4426, 0.3782, 0.667], ["N", "2i", 0.4583, 0.9265, 0.2543], ["S", "2i", 0.3288, 0.8525, 0.6396], ["S", "2i", 0.4065, 0.6736, 0.1783]]}}, "measured": ["The calculation began from the structure of COD 7009604 (doi:10.1039/b002286l)."], "notes_on_the_results": {"notes": ["DFT reaches this structure both by itself and after a learned potential has taken the relaxation's first steps. No distortion of lower symmetry was looked for, except any that an order of spins or orbitals brings, so the crystal may be unstable against one.", "Its volume ends 7% smaller than in the measured structure from which it began. The calculation leaves out thermal and zero-point expansion.", "The strongest bonds, judged by their lengths, form separate C₅H₇N₅S and H₂O groups, and the shortest contact between those is H–N at 1.77 Å. Between atoms other than H it is O–N at 2.76 Å.", "No other structure of this formula was found to lie lower.", "No moments survive from a start with parallel spins.", "The band gap is indirect, from Γ to the zone-boundary point k = (0, 0.5, 0). The least direct gap lies at a point near k = (0, 0.33, 0.17). Here k is in the reciprocal axes of the conventional cell."]}, "run_times": {"relaxation_and_ground_state": ["The learned potential PET-MAD, first guess at the structure, which DFT may not use (78 atoms): 37 s on 4 vCPUs (Intel Xeon).", "r²SCAN+rVV10 single point, 2 runs (78 atoms, 12 k-points, spin-polarised): 13 to 28 s each on 16 vCPUs.", "r²SCAN+rVV10 relaxation, 3 runs (78 atoms): from 53 s (60 k-points, 2 steps) to 87 s (12 k-points, 15 steps) on 16 vCPUs (Intel Xeon), summing to 3.3 min.", "r²SCAN+rVV10 single point with band energies, 3 runs (78 atoms, 18 k-points): from 14 s (bands at 15 k-points) to 37 s (bands at 44 k-points) on 16 vCPUs, summing to 79 s.", "Together these used 87 vCPU-minutes."]}}